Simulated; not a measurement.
{"step": "Zr(Cp)* → Zr(cyclo[CCHCHCHCH])* + H*", "abbreviations": {"Cp": "cyclopentadienyl, C5H5"}, "face": "D0₂₃-ZrAl₃(110)", "about": "Part of a network of reactions for the thermal atomic layer deposition of ZrAl3 on itself. The slab was cut from the crystal at rev-vdW-DF2's lattice (a = 4.007, c = 17.296 Å), and is 8.6 Å thick, with its lowest 57% of atoms held and Al outermost. In rev-vdW-DF2 it had the lowest surface energy of 26 endings of 5 low-index faces that aren't polar, each in its smallest cell, at chemical potentials midway between those of the film's equilibria with its two neighbouring solids. In rev-vdW-DF2's tests of this slab with Cl, CO and an adatom, a finer k-mesh than the energies' moved an energy of adsorption by up to 0.03 eV (1.9%), a wider cell (where the site was the same) by 0.01 eV (0.7%), and more held layers by 0.05 eV (3.6%), where the percentages are of those energies' mean size. The film is taken to be this form of the crystal, though it may grow in another, or be amorphous.", "method": "Plane-wave PAW DFT in our DFT code. rev-vdW-DF2 made the structures and vibrations, from starts that learned potentials proposed, and r²SCAN+rVV10, optB88-vdW and RPBE are single points on those structures. optB88-vdW is close kin to rev-vdW-DF2, so their agreement shows little, and RPBE has no dispersion, so it binds large fragments too weakly. A star marks what is adsorbed. Each fragment is alone in its cell on a clean face, where a film that grows is crowded and rough. Energies are electronic, with no zero-point energy unless they say so. The slab is Al66Zr18, with its lowest 48 atoms held, in a cell of 1.47 nm² by 27.5 Å, with a dipole correction. Its k-mesh is 2×2 shifted for structures and 3×3 shifted for energies, which are extrapolated from a Gaussian smearing of 0.2 eV. Each energy had a search for lower electronic states. rev-vdW-DF2's also tested for a magnet, and the other methods have spin only where it found one. Wavenumbers are with the slab held still, so by the reduced mass the stretch of a bond to one of its atoms is too low, by up to about half where that atom is much the lighter. Reactants and products are each at their lowest found, and apart, from runs that aren't among those timed here. Atoms count as bonded within 1.22 times the sum of their covalent radii plus 0.1 Å, and hollows of different stacking aren't told apart.", "search": "The learned potential PET-MAD began 18 scans and 40 guesses with the bonds half made, and refined the lowest, which it also tried at 24 other places. Another learned potential climbed from 32 copies of the lowest tops. DFT tried 2 of the lowest paths, and a lower one may exist. Moves between sites and conformers are taken to be faster than the step. One calculator jumped between all these structures, which is the likely cause of any warning on its trajectory's energy.", "known_errors": ["Against 15 barriers of small molecules on Ru, Rh, Ir and NiAl, derived from measurements (three are those of functionals that match molecular beams, one of them RPBE), the mean absolute error was 0.41 eV (46% of the mean size) in rev-vdW-DF2, 0.50 (55%) in r²SCAN+rVV10, 0.35 (39%) in optB88-vdW and 0.16 (18%) in RPBE. On average rev-vdW-DF2 put the 7 from the gas 0.56 eV (77%) too low, the 5 splittings on the surface 0.29 eV (31%) too low and the 3 recombinations 0.28 eV (22%) too high. In rev-vdW-DF2, 29 differences between them of over 0.2 eV (0.87 on average) were 58% off, and 86% had the right sign. So rev-vdW-DF2 missed our pass mark (0.2 eV and 25%, with differences under 50% off and 85% right in sign). RPBE met it. Trends between faces are barely tested. No measured case had a halogen, a precursor or a large ligand, or was on Mo or a silicide.", "In all 26 whole reactions that were checked against tabulated enthalpies (of metal halides, carbonyls and RuO₄), all four methods put the way from the gaseous precursor to the film too far uphill, by a mean 1.6 to 1.9 eV a molecule (47% to 57% of the mean size). Their spread doesn't show this error, and how it's shared among the steps is unknown.", "A random 162 steps were searched again on PET-MAD alone, about three times as hard and from another seed. In rev-vdW-DF2 its top was over 0.1 eV lower (about 14% of a typical barrier) in 24, and that much higher in 11. Only 10 of the lower ones were converged saddles that lead to the products, and those were at most 0.5 eV lower.", "As a test of the program alone, VASP made r²SCAN+rVV10 single points on the same structures for 1099 steps of smaller fragments without spin. Its barriers differed from our DFT code's by a mean 0.004 eV (0.6% of their mean size), and by at most 0.03."], "outcome": "The top is a saddle that was converged on DFT's forces, with a negative curvature along its mode. DFT relaxations from its two sides gave the structures before and after it. Those could stop at 0.05 eV/Å, so either may be a shelf and no true minimum.", "top_above_the_reactants_eV": {"rev-vdW-DF2": 1.76, "r²SCAN+rVV10": 1.84, "optB88-vdW": 1.83, "RPBE": 1.98, "range": "0.22 eV, 12% of their mean size (0.08 eV without RPBE)"}, "reaction_energy_eV": {"rev-vdW-DF2": 0.56, "r²SCAN+rVV10": 0.59, "optB88-vdW": 0.58, "RPBE": 0.76, "range": "0.20 eV, 32% of their mean size (0.03 eV without RPBE)", "signs": "agree"}, "rates": {"about": "By transition-state theory, at kT/h over the highest in free energy of the top and the two sides, with no tunnelling, diffusion or count of equivalent paths. Where two fragments meet, a constant is per site, and is to be multiplied by both coverages. The adsorbate's atoms vibrate harmonically on a rigid slab, with imaginary modes and those under 50 cm⁻¹ raised to that, which understates the entropy of what is loosely bound.", "°C": [200, 300, 400], "forward": {"rev-vdW-DF2_zero_point_change_to_the_top_eV": -0.2, "rev-vdW-DF2_prefactor_over_the_top_at_300_°C_per_s": "9.2e+11", "log10_rate_constant_per_s": {"rev-vdW-DF2": [-4.6, -1.7, 0.4], "r²SCAN+rVV10": [-5.6, -2.4, -0.3], "optB88-vdW": [-5.4, -2.3, -0.1], "RPBE": [-7.0, -3.6, -1.2], "range": [2.4, 1.9, 1.6], "range_without_RPBE": [1.0, 0.7, 0.7]}}, "backward": {"rev-vdW-DF2_zero_point_change_to_the_top_eV": -0.06, "rev-vdW-DF2_prefactor_over_the_top_at_300_°C_per_s": "8.4e+12", "log10_rate_constant_per_s": {"rev-vdW-DF2": [0.8, 2.9, 4.5], "r²SCAN+rVV10": [0.1, 2.4, 4.0], "optB88-vdW": [0.1, 2.4, 4.0], "RPBE": [0.5, 2.7, 4.3], "range": [0.7, 0.5, 0.5], "range_without_RPBE": [0.7, 0.5, 0.5]}}}, "in_rev-vdW-DF2": {"apart": {"Zr(Cp)*": "Zr to 5 Al", "Zr(cyclo[CCHCHCHCH])*": "Zr to 5 Al and 1 Zr; C to 1 Al", "H*": "H to 2 Al"}, "along_the_path": {"before": {"eV_against_the_top_on_the_structures_mesh": -1.73, "parting_C10–H11_Å": 1.09, "bonded": "Zr to 5 Al"}, "top": {"eV_against_the_top_on_the_structures_mesh": 0.0, "parting_C10–H11_Å": 1.61, "bonded": "Zr to 5 Al and 1 Zr; C to 1 Al; H to 2 Al"}, "after": {"eV_against_the_top_on_the_structures_mesh": -1.03, "parting_C10–H11_Å": 2.59, "bonded": "Zr to 5 Al and 1 Zr; C to 1 Al; H to 2 Al and 1 Zr"}}, "at_the_top": {"bonds_to_the_slab_Å": {"Zr1–Al(s)": [2.75, 2.89, 2.9, 2.92, 2.93], "Zr1–Zr(s)": [3.86], "C10–Al(s)": [2.1], "H11–Al(s)": [1.88, 1.94]}, "own_bonds_Å": {"Zr1–C2": 2.47, "Zr1–C4": 2.57, "C2–C4": 1.42, "Zr1–C6": 2.56, "C4–C6": 1.42, "Zr1–C8": 2.44, "C6–C8": 1.42, "Zr1–C10": 2.35, "C2–C10": 1.45, "C8–C10": 1.45}, "bader_charge_e": -0.42, "bader_charges_e": {"Zr1": 1.18, "C2": -0.17, "C4": -0.15, "C6": -0.14, "C8": -0.17, "C10": -0.67}, "work_function_eV": {"clean": 4.21, "with_it": 3.97}, "d_band_centre_of_the_bonded_atoms_when_clean_eV": 1.24, "largest_move_of_a_slab_atom_Å": 0.39, "wavenumbers_cm-1": "1204i 70 93 132 149 177 187 271 330 376 579 638 683 752 771 808 814 828 867 964 1004 1026 1046 1092 1159 1267 1328 1387 1395 3102 3114 3129 3133", "structure_Å": "Zr1 0.00 0.00 1.24; C2 -1.71 0.99 2.72; H3 -1.94 2.05 2.64; C4 -0.81 0.39 3.65; H5 -0.23 0.92 4.40; C6 -0.83 -1.01 3.44; H7 -0.27 -1.75 4.02; C8 -1.72 -1.29 2.39; H9 -2.00 -2.28 2.02; C10 -2.26 -0.05 1.88; H11 -3.54 -0.60 1.06; Zr(s) 2.08 1.81 -1.45; Al(s) 0.03 -0.13 -1.51; Al(s) 0.61 -2.60 0.12; Al(s) 2.62 -0.65 0.11; Al(s) -0.50 2.45 -0.20; Al(s) -2.53 0.43 -0.15; Al(s) -4.53 -1.65 -0.24"}}, "run_times": ["a search for a fragment's poses with the learned potential PET-MAD (95 atoms): 631 s on 16 vCPUs (AMD EPYC).", "a search for a step's saddles with the learned potential PET-MAD (95 atoms): 1,949 s on 16 vCPUs (Intel Xeon).", "rev-vdW-DF2 search for a saddle and its ends in our DFT code, with the learned potential PET-MAD choosing the steps (95 atoms): 724 s on 16 vCPUs (AMD EPYC).", "rev-vdW-DF2 relaxation of a slab in our DFT code (84 atoms): 34 s on 16 vCPUs (Intel Xeon).", "rev-vdW-DF2 single point on a slab in our DFT code, with a search for lower electronic states, 3 runs (84 to 95 atoms): 20 to 727 s each on 16 vCPUs (AMD EPYC).", "r²SCAN+rVV10 single point on a slab in our DFT code, with a search for lower electronic states, 2 runs (84 to 95 atoms): 112 to 344 s each on 16 vCPUs (AMD EPYC, Intel Xeon).", "optB88-vdW single point on a slab in our DFT code, with a search for lower electronic states, 2 runs (84 to 95 atoms): 62 to 71 s each on 16 vCPUs (AMD EPYC).", "RPBE single point on a slab in our DFT code, with a search for lower electronic states, 2 runs (84 to 95 atoms): 30 to 65 s each on 16 vCPUs (AMD EPYC, Intel Xeon).", "searches for saddles and their ends with a learned potential, and not DFT (95 atoms): 8 s on one shared H100.", "rev-vdW-DF2 force constants of an adsorbate by finite differences in our DFT code, 2 runs (95 atoms): 613 to 1,149 s each on 16 vCPUs (Intel Xeon)."]}